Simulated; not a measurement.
{"formula": "BiGaSe3", "space_group": "Ama2", "property": "effective masses", "method": {"name": "r²SCAN+rVV10 without spin–orbit coupling or phonons, as the bare bands' conductivity masses, averaged over each edge's carriers at 300 K", "program": "The DFT code and BoltzTraP2 26.3.1", "known_error": "Without spin–orbit coupling, masses in compounds of Tl, Pb, Bi, Po or At can be far off, and in our tests on two lead chalcogenides were about four times the measured ones or more."}, "notes": ["The layers lie in the ac plane.", "A carrier's mass is the harmonic mean over directions.", "The distance to the next band is the least at one k-point, among the states within 0.1 eV of the edge.", "Spin–orbit coupling on its heavy atoms can change the masses markedly.", "Coordinates of k are in the reciprocal axes of the conventional cell.", "The remaining notes are on the crystal's structure and ground state.", "Without spin–orbit coupling, the gap in r²SCAN+rVV10 of a compound of Pb, Bi or Po can be far wider than the real one, as it is in PbTe and Bi₂Te₃.", "With spin–orbit coupling a gap in r²SCAN+rVV10 is usually too narrow, so it needn't be nearer the real one than the gap without."], "structure": {"cell": {"a": 4.016, "b": 22.256, "c": 6.473}, "sites": [["Bi", "4b", 0.25, 0.162, 0], ["Ga", "4b", 0.25, 0.3841, 0.0517], ["Se", "4b", 0.25, 0.0681, 0.7096], ["Se", "4b", 0.25, 0.2865, 0.2119], ["Se", "4b", 0.25, 0.4114, 0.6988]], "relaxed_in": "r²SCAN+rVV10", "starting_structure": "a calculated one from the Alexandria database"}, "values": {"electron_mass_mₑ": 0.26, "electron_masses_by_direction_mₑ": {"along a": 0.18, "along b": 0.22, "along c": 0.57}, "electron_mass_within_layers_mₑ": 0.28, "electron_density_of_states_mass_mₑ": 0.26, "effective_density_of_conduction_states_at_300_K_per_cm3": 3.4e+18, "conduction_bottom_at": "zone-boundary point k = (0, 1, 0)", "distance_to_the_next_conduction_band_eV": 0.33, "hole_mass_mₑ": 1.2, "hole_masses_by_direction_mₑ": {"along a": 0.59, "along b": 1.6, "along c": 4.0}, "hole_mass_within_layers_mₑ": 1.0, "hole_density_of_states_mass_mₑ": 2.5, "effective_density_of_valence_states_at_300_K_per_cm3": 1e+20, "valence_top_at": "near k = (0.17, 0, 0)", "distance_to_the_next_valence_band_eV": 0.17}, "ground_state": {"method": "r²SCAN+rVV10", "program": "dft", "energy_above_hull_meV_per_atom": 35, "magnetic_order": "none"}, "run_times": {"this_property": ["r²SCAN+rVV10 single point with band energies, 6 runs (10 atoms, 36 k-points): from 10 s (bands at 49 k-points) to 45 s (bands at 320 k-points) on 16 vCPUs, summing to 3.0 min.", "BoltzTraP2, band interpolation and Boltzmann transport (10 atoms, 5 bands, 557 irreducible k-points): 16 s on 4 vCPUs (AMD EPYC).", "Together these used 49 vCPU-minutes."]}}